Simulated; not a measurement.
{"formula": "Ni3IrPt4", "space_group": "I4/mmm", "property": "relaxed structure and formation energy", "method": {"name": "r²SCAN", "program": "dft", "known_error": "On magnetic metals in our tests, it missed measured formation enthalpies by 0.08 eV per atom and volumes by 2% on average. Its competing phases and elements may have used any of our builds. Put on one zero, their energies agreed within 0.13 meV per atom in nine of ten, but about one magnetic run in fifty ended in another state."}, "notes": ["A learned potential took the relaxation's first steps, and DFT finished it. No distortion of lower symmetry was looked for, except any that an order of spins or orbitals brings, so the crystal may be unstable against one.", "The values with spin–orbit coupling rest on a further run, with no atom moved and the spins started along c. All the others leave it out.", "The hull is built from a list of measured and predicted phases of these elements, in the same method. Most of those were relaxed by a learned potential and then loosely by DFT, which in a few left the potential's cell as it was.", "In our tests the cohesive energies of 22 transition metals missed by 0.4 eV per atom on average, and a compound carries its elements' errors in proportion.", "The states at the Fermi level are averaged over about 0.1 eV.", "A label such as Ni1 counts that element's sites, in the structure's order.", "The formation energy is relative to ferromagnetic fcc Ni, fcc Ir and fcc Pt.", "Our list of phases has no other structure of this formula, so none was compared.", "r²SCAN can give a metal moments that are too large, or that the real one lacks, and can choose the wrong order."], "values": {"formation_energy_eV_per_atom": -0.058, "energy_above_hull_meV_per_atom": 54, "cohesive_energy_eV_per_atom": 5.53, "band_gap_eV": 0.0, "states_at_fermi_level_per_eV_per_atom": 1.03, "unenhanced_sommerfeld_coefficient_mJ_per_K2_per_mol_of_atoms": 2.44, "density_g_per_cm3": 17.62, "volume_Å3_per_atom": 13.53, "magnetic_order": "ferromagnetic", "kind_of_order_is_decided_in_this_method": true, "net_moment_μB_per_formula_unit": 3.81, "formation_energy_with_spin_orbit_eV_per_atom": -0.054, "band_gap_with_spin_orbit_eV": 0.0, "states_at_fermi_level_with_spin_orbit_per_eV_per_atom": 1.08, "dimensions_of_bonding": 3, "is_polar": false, "nearest_neighbours_Å": {"Ni–Pt": 2.62, "Ir–Pt": 2.7}, "neighbours": {"Ni1": "8 Pt at 2.70 Å and 4 Ir at 2.70 Å [cuboctahedron]", "Ni2": "8 Pt (4 at 2.62 and 4 at 2.63 Å) and 4 Ni at 2.70 Å [cuboctahedron]", "Ir": "8 Pt at 2.70 Å and 4 Ni at 2.70 Å [cuboctahedron]", "Pt": "6 Ni (2 at 2.62, 2 at 2.63 and 2 at 2.70 Å), 2 Ir at 2.70 Å and 4 Pt at 2.70 Å [cuboctahedron]"}, "shortest_distances_of_other_pairs_Å": {"Ir–Ir": 3.82}, "lowest_mixture_of_other_formulas": [{"formula": "NiPt", "space_group": "P4/mmm", "share_of_atoms": 0.5, "formation_energy_eV_per_atom": -0.132, "structure_is_from": "the Materials Project"}, {"formula": "NiPt2", "space_group": "I4/mmm", "share_of_atoms": 0.375, "formation_energy_eV_per_atom": -0.125, "structure_is_from": "Alexandria"}, {"formula": "Ir", "share_of_atoms": 0.125}], "energy_above_that_mixture_meV_per_atom": 54}, "structure": {"cell": {"a": 3.824, "c": 14.811}, "sites": [["Ni", "2a", 0, 0, 0], ["Ni", "4e", 0, 0, 0.2495], ["Ir", "2b", 0, 0, 0.5], ["Pt", "8g", 0, 0.5, 0.1287]], "relaxed_in": "r²SCAN", "before_relaxation": {"source": "a calculated one from the Alexandria database", "space_group": "I4/mmm", "cell": {"a": 3.842, "c": 15.032}, "sites": [["Ni", "2a", 0, 0, 0], ["Ni", "4e", 0, 0, 0.2503], ["Ir", "2b", 0, 0, 0.5], ["Pt", "8g", 0, 0.5, 0.1281]]}}, "run_times": {"relaxation_and_ground_state": ["The learned potential PET-OMat, first guess at the structure, which DFT may not use (8 atoms): 9 s on 4 vCPUs (AMD EPYC).", "r²SCAN single point, 12 runs: from 10 s (8 atoms, 400 k-points, light settings) to 46 s (16 atoms, 196 k-points, spin-polarised, light settings) on 4 vCPUs (Intel Xeon), summing to 5.6 min.", "r²SCAN single point, 5 runs (16 atoms, spin-polarised): from 17 s (200 k-points, light settings) to 80 s (288 k-points, light settings) on 16 vCPUs (Intel Xeon), summing to 3.3 min.", "r²SCAN relaxation, 2 runs (spin-polarised, 4 steps): 16 s (16 atoms, 392 k-points) and 18 s (8 atoms, 400 k-points) on 16 vCPUs.", "r²SCAN single point with band energies (8 atoms, 784 k-points, bands at 184 k-points, spin-polarised): 21 s on 16 vCPUs (Intel Xeon).", "r²SCAN single point with density of states (8 atoms, 243 k-points, 1,944-point k-mesh for the density of states, spin-polarised): 16 s on 16 vCPUs (Intel Xeon).", "r²SCAN+SOC single point with density of states (8 atoms, 243 k-points, 1,944-point k-mesh for the density of states): 36 s on 16 vCPUs (Intel Xeon).", "Together these used 1.7 vCPU-hours."]}}